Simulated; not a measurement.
{"formula": "Cu2Ga2Te3S", "space_group": "C2", "property": "lattice thermal conductivity", "of": {"temperature_K": 300}, "method": {"name": "the phonons' Boltzmann equation with three-phonon, four-phonon and isotope scattering, and wave-like tunnelling between branches, on forces from r²SCAN+rVV10", "program": "The DFT code, phono3py 4.13 and FourPhonon 1.3, with our own scripts for the force constants", "known_error": "In our test of r²SCAN near 300 K on 44 crystals that are bonded in three dimensions, it lay typically 13% above single crystals' measured values and 50% above polycrystals', and one in ten was off by a factor of 2."}, "notes": ["Te and S are ordered here on sites with like surroundings, over which a real sample may mix them at random. The conductivity is the ordered model's. Scattering by disorder is left out, so the disordered alloy's may be several times lower, above all where it mixes unlike masses.", "The conductivity is a mean over directions, for the perfect lattice as it is at 0 K, whether or not that survives to this temperature.", "The force constants were fitted to the forces in 178 randomly displaced supercells, with Born charges found by perturbation theory with r²SCAN.", "The strongest bonds set the cubic forces' share, which says little of a loosely held atom.", "The carriers' medians are weighted by the heat that each mode carries, and that of the free path needn't be the product of the other two. These medians follow whichever modes still carry the heat, so more scattering can raise them.", "Branches are counted from the lowest at each wavevector.", "The phonons' mesh has 1,430 wavevectors, and a listed mode's share of the heat is that of all its equivalent wavevectors together. The modes nearest Γ also stand for the longer waves that the mesh misses, so their shares, and those of the lowest frequencies, depend on the mesh.", "Tunnelling between branches is in the conductivity, and is left out of the shares of the heat and of the medians.", "The grains' walls are taken to scatter every phonon. The values by axis within one grain have the bulk crystal's tunnelling.", "An element's sites are numbered in the order in which the structure lists them.", "Wavevectors q are in the reciprocal axes of the conventional cell.", "The values leave out spin–orbit coupling.", "The remaining notes are on the crystal's structure and ground state.", "r²SCAN+rVV10 puts Cu's and Ag's filled d levels too high, so such a compound's gap is typically 0.6 to 1.1 eV too narrow, and can close."], "structure": {"cell": {"a": 12.885, "b": 5.837, "c": 5.816, "beta": 116.17}, "sites": [["Cu", "4c", 0.113, 0, 0.8357], ["Ga", "4c", 0.1194, 0.4545, 0.3866], ["Te", "2a", 0, 0.7312, 0], ["Te", "4c", 0.2495, 0.7221, 0.7656], ["S", "2b", 0, 0.2252, 0.5]], "relaxed_in": "r²SCAN+rVV10", "starting_structure": "a calculated one, made by putting other elements into a structure from the Materials Project or the Crystallography Open Database and relaxing it with the learned potential PET-OMat"}, "values": {"conductivity_W_per_m_K": 8.0, "conductivity_by_axis_W_per_m_K": {"a": 8.2, "b": 8.0, "c": 8.0}, "isotopically_pure_conductivity_W_per_m_K": 8.2, "conductivity_in_100_nm_grains_W_per_m_K": 3.8, "conductivity_by_axis_within_one_100_nm_grain_W_per_m_K": {"a": 3.6, "b": 3.9, "c": 3.8}, "frequency_below_which_heat_is_carried_in_100_nm_grains_cm-1": {"50%": 48, "90%": 90}, "percent_of_heat_by_the_lowest_three_branches_in_100_nm_grains": 70, "lattice_thermal_diffusivity_mm2_per_s": 5.0, "isochoric_heat_capacity_MJ_per_m3_K": 1.6, "heat_carriers": {"median_free_path_nm": 120, "median_speed_km_per_s": 2.1, "median_lifetime_ps": 52, "percent_of_heat_capacity_that_carries_half_the_heat": 0.97}, "frequency_below_which_heat_is_carried_cm-1": {"50%": 38, "90%": 71}, "percent_of_heat_by_frequency_cm-1": {"0 to 10": 2, "10 to 20": 14, "20 to 30": 18, "30 to 40": 21, "40 to 50": 21, "50 to 60": 10, "60 to 70": 4, "70 to 80": 4, "80 to 90": 2, "over 90": 5}, "percent_of_heat_by_branch": {"1": 32, "2": 28, "3": 25, "4": 2, "5": 3, "6": 3, "7 to 24": 8}, "modes_that_carry_the_most_heat": [{"branch": 3, "at": "q = (0, 1/11, 0)", "equivalent_wavevectors": 2, "frequency_cm-1": 20, "speed_km_per_s": 3.9, "lifetime_ps": 210, "percent_of_heat": 2.2}, {"branch": 3, "at": "q = (1/5, 0, 0)", "equivalent_wavevectors": 2, "frequency_cm-1": 22, "speed_km_per_s": 3.8, "lifetime_ps": 210, "percent_of_heat": 2.2}, {"branch": 3, "at": "q = (0, 0, 1/13)", "equivalent_wavevectors": 2, "frequency_cm-1": 20, "speed_km_per_s": 4.1, "lifetime_ps": 190, "percent_of_heat": 2.0}, {"branch": 1, "at": "q = (0, 0, 1/13)", "equivalent_wavevectors": 2, "frequency_cm-1": 10, "speed_km_per_s": 2.5, "lifetime_ps": 490, "percent_of_heat": 1.8}, {"branch": 3, "at": "q = (1/5, 1/11, 0)", "equivalent_wavevectors": 4, "frequency_cm-1": 33, "speed_km_per_s": 4.1, "lifetime_ps": 91, "percent_of_heat": 1.8}, {"branch": 3, "at": "q = (1/5, 0, −1/13)", "equivalent_wavevectors": 2, "frequency_cm-1": 24, "speed_km_per_s": 4.2, "lifetime_ps": 140, "percent_of_heat": 1.7}, {"branch": 3, "at": "q = (0, 1/11, 1/13)", "equivalent_wavevectors": 4, "frequency_cm-1": 31, "speed_km_per_s": 4.3, "lifetime_ps": 74, "percent_of_heat": 1.6}, {"branch": 3, "at": "q = (1/5, 1/11, −1/13)", "equivalent_wavevectors": 4, "frequency_cm-1": 35, "speed_km_per_s": 4.3, "lifetime_ps": 62, "percent_of_heat": 1.4}], "heat_capacity_weighted_anharmonic_linewidth_percent_of_frequency": 1.3, "cubic_forces_at_classical_thermal_displacements_percent_of_harmonic": 21, "four_phonon_percent_of_heat_carrying_phonons_scattering": 14, "tunnelling_percent_of_conductivity": 1}, "ground_state": {"method": "r²SCAN+rVV10", "program": "dft", "energy_above_hull_meV_per_atom": 29, "magnetic_order": "none"}, "notes_on_the_results": {"notes": ["The conductivity would be 17% higher without four-phonon scattering, and 1% lower in the relaxation-time approximation.", "Our own correction for the longest sound waves, which phono3py's mesh samples poorly, gives 12% of the conductivity.", "By the fitted force constants, the lowest optical mode at Γ is 61 cm⁻¹, with 45% of its kinetic energy on Te (26% on Te2 and 19% on Te1), 40% on Cu and 12% on Ga; and the lowest mode of the waves that double the cell, at q = (1/2, 1/2, 1/2), is 45 cm⁻¹, with 62% of its kinetic energy on Te (60% on Te2), 23% on Cu and 15% on Ga.", "A separate calculation of its harmonic spectrum, by frozen waves, found no imaginary mode at its own wavevectors."]}, "run_times": {"this_property": ["Drawing of randomly displaced supercells: 1 s on 4 vCPUs (Intel Xeon).", "r²SCAN+rVV10 single point, 146 runs: from 8 s (32 atoms, 2×2×2 k-mesh) to 37 s (40 atoms, 3×3×3 k-mesh) on 16 vCPUs, summing to 34 min.", "r²SCAN+rVV10 single point, 36 runs (24 atoms): from 22 s (9 k-points) to 34 s (12 k-points) on 4 vCPUs (AMD EPYC), summing to 16 min.", "r²SCAN DFPT permittivity and Born charges with their ground state (8 atoms, 135 k-points, 320-point k-mesh for the density and further k-points of its own for the field's response): 3.1 min on 16 vCPUs (AMD EPYC).", "phono3py and FourPhonon, phonon Boltzmann transport with three-phonon scattering and randomly sampled four-phonon processes, after a fit of force constants to given forces (8 atoms, 1,430 three-phonon q-points): 6.1 min on 16 vCPUs (AMD EPYC).", "Together these used 13 vCPU-hours."]}}